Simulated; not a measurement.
{"series": "Capture at the levels of Al_Hf–v_O in Hf₀.₅Zr₀.₅O₂ in hafnia's polar orthorhombic form, with Hf and Zr in alternate (001) planes", "what_changes": "the charge", "about": "These values are gathered from the members' own records, and the series may have further members that aren't given here. A pair of members is compared in the methods that have both. The methods disagree on it if two put it in opposite orders, each by more than any stated margin, and it's otherwise too close to tell if one is within that margin. Signs are counted likewise. A percentage is null where the mean size is within the margin. Agreement between methods doesn't show that they're right.", "quantities": [{"quantity": "the level above the valence band, in eV", "methods_and_checks": ["DFT, in supercells of 120 to 224 sites, with the screened hybrid HSE06, r²SCAN with 1/ε∞ of exact exchange (DD-r²SCAN), the middle-range hybrid HISS and plain r²SCAN. Each has its own band edges and its own curves, along the line between the two charges' minima. A small v is a vacancy. HSE06's levels passed their lab check, missing 55 measured ones, mostly in Si, Ge and GaN, by 0.13 eV on average (10% of the gap), while HISS's and r²SCAN's failed it. HSE06's differences within a host missed by 0.14 eV, nearly their own mean size, its only three in oxides were about 0.4 eV too shallow, and no gate oxide or silicon nitride was checked."], "members": [{"member": "(0/-1)", "note": "It lies on site 3 of O's 4 kinds (2 Hf and 2 Zr at a mean 2.19 Å in the crystal).", "HSE06": 4.32, "DD-r²SCAN": 4.74, "HISS": 4.99, "r²SCAN": 3.55}, {"member": "(-2/-3)", "note": "It lies on site 2 of O's 4 kinds (2 Hf and 1 Zr at a mean 2.11 Å in the crystal). -2 is never the stable charge. Its own record has further notes.", "HSE06": 5.2, "DD-r²SCAN": 5.69, "HISS": 6.01, "r²SCAN": 4.39}], "agreement": {"margin": 0.03, "all methods": {"on_each_member's_sign": {"disagree": 0}, "on_each_pair's_order": {"disagree": 0}}, "DD-r²SCAN against HSE06": {"on_each_member's_sign": {"disagree": 0}, "on_each_pair's_order": {"disagree": 0}, "mean_difference": 0.455, "mean_absolute_difference_as_percent_of_the_mean_size": 9.6, "mean_absolute_difference_in_changes_between_members_as_percent_of_their_mean_size": 8.0}, "HISS against HSE06": {"on_each_member's_sign": {"disagree": 0}, "on_each_pair's_order": {"disagree": 0}, "mean_difference": 0.74, "mean_absolute_difference_as_percent_of_the_mean_size": 15.5, "mean_absolute_difference_in_changes_between_members_as_percent_of_their_mean_size": 15.9}, "r²SCAN against HSE06": {"on_each_member's_sign": {"disagree": 0}, "on_each_pair's_order": {"disagree": 0}, "mean_difference": -0.79, "mean_absolute_difference_as_percent_of_the_mean_size": 16.6, "mean_absolute_difference_in_changes_between_members_as_percent_of_their_mean_size": 4.5}}}, {"quantity": "the mean of the two charges' relaxation energies, in eV", "methods_and_checks": ["DFT, in supercells of 120 to 224 sites, with the screened hybrid HSE06, r²SCAN with 1/ε∞ of exact exchange (DD-r²SCAN), the middle-range hybrid HISS and plain r²SCAN. Each has its own band edges and its own curves, along the line between the two charges' minima. A small v is a vacancy. These missed their lab check: 20 in HSE06, mostly in GaN, were too large by 0.17 eV on average (53% of their mean), as an offset and not a factor, though changes within a host were good to 28%."], "members": [{"member": "(0/-1)", "note": "It lies on site 3 of O's 4 kinds (2 Hf and 2 Zr at a mean 2.19 Å in the crystal).", "HSE06": 0.89, "DD-r²SCAN": 0.91, "HISS": 0.97, "r²SCAN": 0.8}, {"member": "(-2/-3)", "note": "It lies on site 2 of O's 4 kinds (2 Hf and 1 Zr at a mean 2.11 Å in the crystal). -2 is never the stable charge. Its own record has further notes.", "HSE06": 0.78, "DD-r²SCAN": 0.8, "HISS": 0.86, "r²SCAN": 0.67}], "agreement": {"margin": 0.03, "all methods": {"on_each_member's_sign": {"disagree": 0}, "on_each_pair's_order": {"disagree": 0}}, "DD-r²SCAN against HSE06": {"on_each_member's_sign": {"disagree": 0}, "on_each_pair's_order": {"disagree": 0}, "mean_difference": 0.02, "mean_absolute_difference_as_percent_of_the_mean_size": 2.4, "mean_absolute_difference_in_changes_between_members_as_percent_of_their_mean_size": 0.0}, "HISS against HSE06": {"on_each_member's_sign": {"disagree": 0}, "on_each_pair's_order": {"disagree": 0}, "mean_difference": 0.08, "mean_absolute_difference_as_percent_of_the_mean_size": 9.6, "mean_absolute_difference_in_changes_between_members_as_percent_of_their_mean_size": 0.0}, "r²SCAN against HSE06": {"on_each_member's_sign": {"disagree": 0}, "on_each_pair's_order": {"disagree": 0}, "mean_absolute_difference_as_percent_of_the_mean_size": 12.0, "mean_absolute_difference_in_changes_between_members_as_percent_of_their_mean_size": 18.2}}}, {"quantity": "the classical barrier to capturing an electron, in eV, where the level is in the gap and the curves give one under 2.5", "methods_and_checks": ["DFT, in supercells of 120 to 224 sites, with the screened hybrid HSE06, r²SCAN with 1/ε∞ of exact exchange (DD-r²SCAN), the middle-range hybrid HISS and plain r²SCAN. Each has its own band edges and its own curves, along the line between the two charges' minima. A small v is a vacancy. These missed their lab check: half of 16 in HSE06 were 0.12 to 2.3 eV where the measured activation energy is under 0.09, so a high one doesn't show that the real capture is slow."], "members": [{"member": "(0/-1)", "note": "It lies on site 3 of O's 4 kinds (2 Hf and 2 Zr at a mean 2.19 Å in the crystal).", "HSE06": 0.07, "r²SCAN": 0.01}, {"member": "(-2/-3)", "note": "It lies on site 2 of O's 4 kinds (2 Hf and 1 Zr at a mean 2.11 Å in the crystal). -2 is never the stable charge. Its own record has further notes.", "HSE06": 0.04, "DD-r²SCAN": 0.01, "HISS": 0.04}]}]}